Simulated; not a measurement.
{"formula": "Mg30MnSnO32", "space_group": "P4/mmm", "property": "effective masses", "method": {"name": "r²SCAN+U without spin–orbit coupling or phonons, as the bare bands' conductivity masses, averaged over each edge's carriers at 300 K", "program": "The DFT code and BoltzTraP2 26.3.1", "known_error": "We have no test on magnets, whose masses depend strongly on the functional and the U."}, "notes": ["A carrier's mass is the harmonic mean over directions.", "The distance to the next band is the least at one k-point, among the states within 0.1 eV of the edge.", "The moments are held in their order, which a real crystal may have lost at 300 K. Another order, even of nearly the same energy, can halve or double a heavy mass.", "The calculated cell is nearly 64 copies of a smaller one. That folds the bands, so the next band can be the same one, brought from another wavevector.", "These masses can depend strongly on the U, and with the same U two codes differed by a quarter in one of our tests. Real carriers in such a crystal may hop as small polarons, which are left out.", "The remaining notes are on the crystal's structure and ground state.", "In our tests on oxides, the gap in r²SCAN with a U missed measured ones by 0.5 eV on average, and was about as often too wide as too narrow.", "r²SCAN+U can choose the wrong magnetic order, or give one to a crystal that really has none."], "structure": {"cell": {"a": 8.517, "c": 8.512}, "sites": [["Mg", "1a", 0, 0, 0], ["Mg", "1b", 0, 0, 0.5], ["Mg", "2e", 0, 0.5, 0.5], ["Mg", "2f", 0, 0.5, 0], ["Mg", "4j", 0.2486, 0.2486, 0], ["Mg", "4k", 0.2456, 0.2456, 0.5], ["Mg", "8s", 0.2493, 0, 0.2495], ["Mg", "8t", 0.2441, 0.5, 0.2465], ["Mn", "1c", 0.5, 0.5, 0], ["Sn", "1d", 0.5, 0.5, 0.5], ["O", "2g", 0, 0, 0.2493], ["O", "2h", 0.5, 0.5, 0.235], ["O", "4i", 0, 0.5, 0.2477], ["O", "4l", 0.248, 0, 0], ["O", "4m", 0.2464, 0, 0.5], ["O", "4n", 0.2397, 0.5, 0], ["O", "4o", 0.2291, 0.5, 0.5], ["O", "8r", 0.2504, 0.2504, 0.2501]], "relaxed_in": "r²SCAN+U (U = 1.7 eV on Mn)", "starting_structure": "a calculated one from the Materials Project"}, "values": {"electron_mass_mₑ": 0.61, "electron_masses_by_direction_mₑ": {"in the ab plane": 0.64, "along c": 0.57}, "electron_density_of_states_mass_mₑ": 0.6, "effective_density_of_conduction_states_at_300_K_per_cm3": 1.2e+19, "distance_to_the_next_conduction_band_of_its_spin_eV": 0.6, "hole_mass_mₑ": 2.2, "hole_masses_by_direction_mₑ": {"in the ab plane": 21, "along c": 0.79}, "hole_density_of_states_mass_mₑ": 5.2, "effective_density_of_valence_states_at_300_K_per_cm3": 3e+20, "distance_to_the_next_valence_band_of_its_spin_eV": 0.17}, "ground_state": {"method": "r²SCAN+U", "program": "dft", "energy_above_hull_meV_per_atom": 69, "magnetic_order": "antiferromagnetic"}, "notes_on_the_results": {"notes": ["The remaining notes are on the crystal's structure and ground state.", "The spins lie 8.5 Å or more apart and hardly couple, so they would be paramagnetic at all but the lowest temperatures."]}, "run_times": {"this_property": ["r²SCAN+U single point with band energies, 5 runs (128 atoms, 3×3×3 k-mesh, spin-polarised): from 1.7 min (bands at 12 k-points) to 34 min (bands at 248 k-points) on 16 vCPUs (Intel Xeon), summing to 90 min.", "BoltzTraP2, band interpolation and Boltzmann transport (128 atoms, 6 bands, 314 irreducible k-points): 4 s on 4 vCPUs (AMD EPYC).", "Together these used 24 vCPU-hours."]}}